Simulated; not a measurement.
{"formula": "InPS4", "space_group": "I-4", "property": "an insulator's quasiparticle gap, as photoemission measures it", "method": {"name": "G₀W₀, starting from the crystal as relaxed in r²SCAN", "program": "dft", "settings": {"start": "PBE"}, "as_run": ["G₀W₀ from PBE, by the DFT code, on the structure that r²SCAN relaxed in the DFT code, with the screening's full dependence on frequency and without spin–orbit coupling or phonons."], "by_quantity": ["band gap, least direct gap: G₀W₀ from PBE"], "in_general": "One step of many-body perturbation theory corrects a starting functional's band edges for screened exchange and correlation. Excitons, phonons and spin–orbit coupling, which usually lower absorption edges, are left out. Started from r²SCAN it averaged 0.1 eV above 24 simple solids' measured gaps, and started from HSE06 0.3, scattering by 0.2. From r²SCAN, shallow filled d levels left gaps too narrow, by 1.4 eV in CuCl and 0.5 in ZnO, probably partly because our basis is incomplete. The DFT code calculates the quasiparticle levels. Our own scripts extrapolate them in plane waves and k-points, interpolate the corrections onto the crystal's denser bands, and for heavy atoms may estimate spin–orbit coupling from its effect in r²SCAN.", "caveats": ["One step of GW depends on its start. From PBE it usually leaves gaps too narrow, most with shallow filled d levels, or where it more than doubles PBE's gap."]}, "notes": ["G₀W₀ from PBE, by the DFT code, on the structure that r²SCAN relaxed in the DFT code, with the screening's full dependence on frequency and without spin–orbit coupling or phonons."], "structure": {"cell": {"a": 5.757, "c": 9.043}, "sites": [["In", "2a", 0, 0, 0], ["P", "2c", 0, 0.5, 0.25], ["S", "8g", 0.1953, 0.2688, 0.3693]], "relaxed_in": "r²SCAN", "starting_structure": "a measured one from the Crystallography Open Database"}, "values": {"band_gap_by_G₀W₀_from_PBE_in_eV": 3.69, "least_direct_gap_by_G₀W₀_from_PBE_in_eV": 3.87, "excess_of_the_least_direct_gap_over_the_band_gap_by_G₀W₀_from_PBE_in_eV": 0.18}, "notes_on_the_results": {"notes": ["Band gap by G₀W₀: 3.69 eV, indirect, from the zone-boundary point k = (0.5, 0.5, 0) to Γ. The least direct gap is 3.87 eV, at the zone-boundary point k = (0.5, 0.5, 0). Here k is in the reciprocal axes of the conventional cell.", "In PBE, G₀W₀'s two edge states lie 2.42 eV apart. With bare exact exchange in place of PBE's exchange and correlation they would lie 9.6 eV apart, so screening takes back 5.9 eV. The quasiparticles' weights Z are 0.74 at the top and 0.78 at the bottom.", "Convergence: 32 k-points, with the screening and the empty bands cut off at 100 eV, give an unconverged 3.62 eV. Extrapolating the mesh, from 16 and 32 points, changes that by +0.02 eV. Extrapolating the basis, by runs with harder PAW files and cutoffs of up to 260 eV on a coarser mesh, and by a remainder that is fitted to higher cutoffs in small cells, changes it by +0.05 eV. The numerical error is about ±0.06 eV, mostly from the basis.", "Spin–orbit coupling changes r²SCAN's gap by under 0.02 eV."], "on_the_method": {"caveats": ["The numerical error is about ±0.06 eV, mostly from the basis."], "uncertainty_of_the_calculation": {"band gap": "0.06 eV"}}}, "run_times": {"this_calculation": ["G₀W₀@PBE quasiparticle energies with their ground state, 6 runs (6 atoms): from 8 s (4 k-points, 361 bands, 100 eV screening cutoff) to 2.7 min (4 k-points, 1,451 bands, 260 eV screening cutoff) on 4 vCPUs (AMD EPYC), summing to 5.5 min.", "r²SCAN single point with band energies (6 atoms, 4×4×4 k-mesh, bands at 6 k-points): 4 s on 4 vCPUs (AMD EPYC).", "r²SCAN+SOC single point with band energies (6 atoms, 4×4×4 k-mesh, with a search for the band edges over many further k-points): 6 s on 16 vCPUs (Intel Xeon).", "Together these used 24 vCPU-minutes."]}}